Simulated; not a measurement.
{"material": "amorphous SiO₂/largely crystalline HfO₂ with an oxide layer of 75% Ge and 25% Nb", "family": "dipole layers between amorphous silica and largely crystalline hafnia", "design": {"dopant": "Nb", "codopant": "Ge", "share": 75}, "added_cations_1e14_per_cm2": {"Ge": 5.44, "Nb": 1.81}, "method": "Learned potentials made this structure. NEP89 quenched the two films, and PET-MAD relaxed them, and then, with every mass set to 25 u, melted the middle of the stack at 5000 K, held it at 3200 K for 4.5 ps, cooled it to 1400 K in 9 ps and then to 100 K, and relaxed it. r²SCAN at 500 eV (PAW, Γ point, dipole correction) then relaxed it for up to 12 steps, towards 0.12 eV/Å. Atoms tagged 0 stayed where the potentials put them, and those tagged 2 moved as one body. The undoped stacks' and crystalline oxides' values were calculated beforehand in the DFT code, with the same PAW files. A threshold shift is the vacuum step of a blank, which is the same stack with a layer of HfO₂, less this stack's.", "check_against_measurements": "This method missed its check: for six elements, differences between mean shifts were 0.32 V off, where 0.25 was allowed and predicting no change gives 0.44. That supports a large change's direction, and not its size. The other quantities are unchecked. No measured shift was compared for Ge. No measured shift was compared for Nb.", "limits": "There is no silicon channel, gate metal or fixed charge, and the layer was put at the interface by hand. The potentials have no explicit long-range electrostatics. PET-MAD's energies favour large dipoles more than r²SCAN's do, so it probably exaggerates differences between layers. The slab's free faces can set its gap. The melt's height is fixed by an assumed volume for each oxide, which the added thickness mostly repeats.", "note": "This is one small glass. Its step scatters from glass to glass by 0.6 to 1.2 V, depending on the layer, so only the mean of many is a prediction. A state's shares are as the DFT code divides it among the atoms, and another division would give other shares.", "zero_of_the_shifts": "The blank only adds HfO₂ to HfO₂, which should shift nothing, yet its vacuum step lies 0.26 ± 0.05 V from that of the stack with no layer, for an unknown cause. So the zero of these shifts is unsure by about that much, and those from the blank were mostly more negative than the measured ones. This layer's mean shift is negative from the blank and positive from the stack with no layer, so the calculation doesn't show which way it moves a threshold.", "threshold_shift_of_all_cells_V": {"mean": -0.084, "standard_error": 0.078, "cells": 128, "mean_from_the_stack_with_no_layer": 0.18}, "r2SCAN": {"vacuum_step_hafnia_less_silica_eV": -3.373, "slab_gap_eV": 2.854, "highest_filled_state_shares": {"O": 0.96, "Si": 0.03, "Hf": 0.01, "Ge": 0.0, "Nb": 0.0}, "lowest_empty_state_shares": {"O": 0.31, "Si": 0.0, "Hf": 0.05, "Ge": 0.01, "Nb": 0.63}, "threshold_shift_V": 2.283, "largest_force_left_eV_per_angstrom": 0.111, "dopants": {"Ge": {"effective_coordination_number": 4.11, "oxygen_bond_angstrom": 1.777, "share_of_its_oxygens_on_Si": 0.05, "share_of_its_oxygens_on_Hf": 0.82}, "Nb": {"effective_coordination_number": 4.45, "oxygen_bond_angstrom": 1.91, "share_of_its_oxygens_on_Si": 0.2, "share_of_its_oxygens_on_Hf": 0.7}}, "Si_O_Si_bridges": 45, "oxygens_on_one_Si": 6, "O_O_bonds": 0}, "structure_from_the_learned_potentials": {"cell_angstrom": [10.5, 10.5, 30.0], "elements": "O O O Si O O Si Si O O O O O O Si O O Si Si O O O Si O O Si Si Si Si O O O Si Si O O O O O O O O O Si O Si O O O O O O Si Si Si O Si O Si O Si O O Si O Si Si O O O O O O O Hf Hf O O O Hf O O O Hf O Hf Hf O O O O Hf O Hf O O Hf O Hf O Hf O O Hf O Hf O O O O O O Hf O O O O Hf Hf Hf O O O O O Hf O Hf O O O Hf Hf Hf O O Hf O Hf O O O O O O O Ge O Nb O O O Ge O Ge O O O Nb O O Ge O Ge O O O Ge O", "tags": "0101010001001100011110011111000000101000011100110011001110000000111100112121111221111222211111112111122221221222211122112221111212112112212211211111111111111111111111111", "positions_angstrom": [[1.491, 1.993, 9.059], [1.99, 4.213, 10.367], [9.067, 2.102, 5.553], [5.982, 8.337, 13.198], [9.126, 8.83, 7.71], [1.014, 8.108, 11.891], [10.117, 4.784, 8.434], [3.852, 3.66, 6.722], [1.049, 8.034, 7.777], [8.598, 7.42, 17.13], [8.272, 7.332, 5.71], [5.706, 0.946, 8.28], [7.368, 2.038, 10.136], [0.573, 10.0, 9.352], [5.2, 6.271, 7.336], [8.322, 10.027, 5.515], [3.523, 3.583, 8.282], [0.697, 0.947, 10.07], [1.793, 4.52, 11.952], [0.236, 4.543, 12.362], [6.326, 8.453, 11.622], [2.605, 4.09, 5.809], [10.39, 8.672, 8.713], [1.529, 0.975, 11.478], [2.489, 5.97, 12.25], [8.391, 1.59, 11.387], [7.494, 9.528, 11.266], [9.378, 5.048, 11.599], [1.323, 4.971, 6.184], [8.034, 4.657, 5.906], [4.728, 7.453, 6.33], [4.507, 6.543, 8.784], [7.152, 0.854, 9.031], [3.943, 8.838, 6.626], [2.116, 6.939, 9.75], [4.949, 4.838, 6.632], [9.27, 6.607, 12.01], [9.481, 3.463, 7.73], [6.614, 1.457, 5.834], [8.233, 0.871, 7.812], [0.058, 4.29, 5.444], [7.291, 9.874, 9.697], [4.426, 5.75, 16.286], [3.515, 7.701, 9.335], [1.112, 4.947, 7.812], [1.286, 8.006, 6.165], [9.682, 1.312, 10.43], [3.609, 2.228, 10.649], [4.82, 10.1, 6.2], [6.773, 6.34, 7.597], [9.724, 4.757, 10.014], [9.962, 7.635, 9.827], [9.26, 3.594, 6.113], [5.319, 1.043, 6.689], [2.691, 3.012, 9.53], [3.491, 1.055, 13.224], [2.791, 1.854, 12.027], [9.29, 6.03, 7.795], [9.034, 8.709, 6.086], [0.013, 8.662, 5.436], [8.076, 6.075, 6.714], [2.578, 8.879, 5.776], [1.52, 6.485, 5.687], [8.101, 0.973, 6.189], [3.679, 8.164, 10.949], [9.98, 7.893, 11.411], [2.305, 7.306, 11.341], [9.03, 9.147, 11.648], [3.565, 8.89, 8.205], [4.25, 2.17, 6.293], [8.435, 5.088, 15.324], [7.411, 0.436, 12.034], [6.914, 5.392, 23.857], [8.543, 4.103, 18.41], [4.202, 5.63, 23.957], [4.444, 9.124, 20.193], [7.121, 0.75, 16.821], [5.474, 9.524, 18.383], [7.268, 4.199, 20.671], [4.318, 1.727, 23.996], [8.226, 0.278, 23.999], [4.446, 0.996, 15.902], [1.99, 10.277, 16.413], [6.738, 7.784, 18.278], [5.14, 1.877, 18.775], [6.983, 7.32, 23.171], [1.42, 3.586, 22.388], [5.28, 7.342, 24.39], [10.5, 3.51, 23.976], [10.127, 3.489, 20.336], [9.41, 10.132, 15.809], [8.553, 8.451, 15.36], [8.144, 7.04, 19.631], [9.202, 8.696, 20.235], [8.399, 1.276, 21.62], [10.025, 1.141, 17.966], [9.576, 9.1, 23.792], [2.781, 7.158, 21.227], [3.853, 5.81, 20.343], [8.062, 4.463, 12.293], [9.582, 1.669, 19.942], [8.042, 8.078, 24.564], [8.329, 6.203, 22.026], [9.192, 5.129, 23.551], [5.709, 1.976, 22.564], [3.347, 2.883, 19.009], [2.732, 2.136, 22.915], [4.912, 5.417, 22.142], [6.516, 2.3, 14.269], [2.348, 5.042, 23.394], [2.997, 0.019, 24.156], [8.501, 9.033, 22.082], [6.404, 3.898, 22.409], [1.622, 6.337, 16.128], [6.79, 5.699, 17.77], [2.656, 4.04, 20.672], [10.275, 6.789, 24.037], [4.191, 8.956, 23.626], [1.4, 10.397, 18.294], [8.145, 3.373, 14.016], [4.649, 3.677, 24.471], [5.51, 0.037, 24.117], [8.037, 3.317, 23.455], [3.568, 8.352, 15.717], [2.811, 9.391, 19.213], [9.162, 5.253, 20.242], [2.576, 6.247, 18.621], [9.403, 1.822, 23.334], [0.21, 7.228, 20.324], [0.224, 0.372, 23.944], [3.428, 9.794, 21.852], [6.542, 3.605, 18.627], [6.846, 0.137, 22.491], [1.406, 8.353, 15.655], [0.432, 1.756, 21.864], [2.895, 7.37, 23.852], [1.705, 0.24, 22.423], [4.799, 4.412, 19.233], [1.312, 6.847, 22.645], [5.817, 8.791, 22.223], [7.893, 9.538, 18.969], [0.097, 5.216, 21.993], [0.854, 8.816, 22.76], [0.03, 10.228, 20.114], [7.426, 8.604, 13.828], [5.192, 7.275, 19.679], [2.838, 5.433, 16.922], [4.989, 9.5, 13.76], [8.57, 5.503, 17.084], [1.964, 1.541, 19.294], [5.326, 6.964, 13.804], [7.651, 1.807, 19.141], [8.944, 1.11, 16.564], [9.082, 2.526, 15.633], [4.896, 7.247, 15.494], [6.329, 7.93, 16.254], [5.952, 0.096, 20.573], [9.026, 2.201, 12.72], [3.517, 10.286, 14.619], [0.676, 8.408, 17.774], [10.236, 7.757, 14.793], [0.929, 6.945, 18.689], [10.291, 5.666, 18.337], [5.952, 1.84, 15.843], [2.448, 3.284, 12.756], [1.993, 9.419, 14.037], [6.167, 3.316, 16.722], [6.465, 0.469, 18.854], [2.702, 3.773, 17.371]]}, "structure_after_r2SCAN": {"cell_angstrom": [10.5, 10.5, 30.0], "elements": "O O O Si O O Si Si O O O O O O Si O O Si Si O O O Si O O Si Si Si Si O O O Si Si O O O O O O O O O Si O Si O O O O O O Si Si Si O Si O Si O Si O O Si O Si Si O O O O O O O Hf Hf O O O Hf O O O Hf O Hf Hf O O O O Hf O Hf O O Hf O Hf O Hf O O Hf O Hf O O O O O O Hf O O O O Hf Hf Hf O O O O O Hf O Hf O O O Hf Hf Hf O O Hf O Hf O O O O O O O Ge O Nb O O O Ge O Ge O O O Nb O O Ge O Ge O O O Ge O", "tags": "0101010001001100011110011111000000101000011100110011001110000000111100112121111221111222211111112111122221221222211122112221111212112112212211211111111111111111111111111", "positions_angstrom": [[1.491, 1.993, 9.059], [2.048, 4.19, 10.384], [9.067, 2.102, 5.553], [6.203, 8.291, 13.271], [9.126, 8.83, 7.71], [1.074, 8.111, 11.897], [10.117, 4.784, 8.434], [3.852, 3.66, 6.722], [1.049, 8.034, 7.777], [8.905, 7.346, 17.198], [8.272, 7.332, 5.71], [5.706, 0.946, 8.28], [7.391, 2.017, 10.158], [0.597, 9.982, 9.367], [5.2, 6.271, 7.336], [8.322, 10.027, 5.515], [3.523, 3.583, 8.282], [0.729, 0.931, 10.07], [1.873, 4.489, 11.963], [0.315, 4.502, 12.388], [6.458, 8.39, 11.686], [2.605, 4.09, 5.809], [10.39, 8.672, 8.713], [1.576, 0.95, 11.479], [2.547, 5.954, 12.257], [8.432, 1.553, 11.381], [7.557, 9.507, 11.254], [9.465, 5.034, 11.623], [1.323, 4.971, 6.184], [8.034, 4.657, 5.906], [4.728, 7.453, 6.33], [4.507, 6.543, 8.784], [7.152, 0.854, 9.031], [3.943, 8.838, 6.626], [2.133, 6.924, 9.759], [4.949, 4.838, 6.632], [9.377, 6.593, 12.041], [9.481, 3.463, 7.73], [6.614, 1.457, 5.834], [8.233, 0.871, 7.812], [0.058, 4.29, 5.444], [7.298, 9.87, 9.702], [4.704, 5.717, 16.399], [3.523, 7.7, 9.328], [1.112, 4.947, 7.812], [1.286, 8.006, 6.165], [9.716, 1.303, 10.42], [3.648, 2.182, 10.626], [4.82, 10.1, 6.2], [6.773, 6.34, 7.597], [9.767, 4.749, 10.034], [9.992, 7.619, 9.828], [9.26, 3.594, 6.113], [5.319, 1.043, 6.689], [2.716, 2.987, 9.525], [3.598, 1.007, 13.212], [2.858, 1.808, 12.016], [9.29, 6.03, 7.795], [9.034, 8.709, 6.086], [0.013, 8.662, 5.436], [8.076, 6.075, 6.714], [2.578, 8.879, 5.776], [1.52, 6.485, 5.687], [8.101, 0.973, 6.189], [3.715, 8.162, 10.941], [10.046, 7.885, 11.406], [2.356, 7.294, 11.342], [9.096, 9.143, 11.632], [3.565, 8.89, 8.205], [4.25, 2.17, 6.293], [8.735, 5.035, 15.402], [7.456, 0.402, 12.046], [7.28, 5.328, 23.944], [8.881, 4.014, 18.468], [4.568, 5.565, 24.044], [4.764, 9.043, 20.258], [7.415, 0.701, 16.913], [5.81, 9.452, 18.478], [7.62, 4.14, 20.765], [4.685, 1.662, 24.084], [8.592, 0.214, 24.086], [4.715, 0.934, 15.942], [2.24, 10.252, 16.466], [7.07, 7.707, 18.36], [5.467, 1.8, 18.892], [7.35, 7.256, 23.258], [1.786, 3.521, 22.475], [5.647, 7.278, 24.477], [10.866, 3.445, 24.064], [10.468, 3.428, 20.401], [9.672, 10.001, 15.913], [8.829, 8.325, 15.394], [8.493, 6.977, 19.717], [9.556, 8.632, 20.296], [8.762, 1.217, 21.714], [10.329, 1.069, 18.026], [9.943, 9.036, 23.879], [3.173, 7.123, 21.337], [4.21, 5.749, 20.433], [8.18, 4.444, 12.383], [9.923, 1.612, 20.013], [8.409, 8.014, 24.651], [8.695, 6.138, 22.113], [9.558, 5.065, 23.638], [6.076, 1.912, 22.651], [3.682, 2.823, 19.107], [3.099, 2.072, 23.002], [5.279, 5.352, 22.229], [6.766, 2.269, 14.362], [2.714, 4.978, 23.481], [3.363, -0.046, 24.243], [8.868, 8.969, 22.169], [6.77, 3.834, 22.496], [1.874, 6.318, 16.355], [7.125, 5.616, 17.881], [3.008, 3.967, 20.772], [10.642, 6.725, 24.124], [4.558, 8.892, 23.714], [1.72, 10.342, 18.365], [8.394, 3.318, 14.061], [5.016, 3.612, 24.558], [5.876, -0.027, 24.204], [8.403, 3.252, 23.542], [3.822, 8.316, 15.809], [3.139, 9.314, 19.267], [9.499, 5.185, 20.32], [2.902, 6.186, 18.752], [9.77, 1.757, 23.421], [0.58, 7.179, 20.411], [0.591, 0.308, 24.031], [3.795, 9.755, 21.935], [6.876, 3.535, 18.704], [7.212, 0.072, 22.578], [1.668, 8.322, 15.734], [0.796, 1.702, 21.952], [3.262, 7.306, 23.94], [2.072, 0.176, 22.51], [5.136, 4.338, 19.343], [1.678, 6.783, 22.732], [6.183, 8.726, 22.311], [8.232, 9.468, 19.049], [0.458, 5.146, 22.081], [1.22, 8.752, 22.847], [0.364, 10.184, 20.204], [7.653, 8.539, 13.899], [5.531, 7.199, 19.762], [3.135, 5.387, 17.052], [5.23, 9.486, 13.822], [8.903, 5.426, 17.159], [2.309, 1.468, 19.387], [5.534, 6.935, 13.901], [7.986, 1.743, 19.243], [9.241, 1.019, 16.62], [9.364, 2.411, 15.651], [5.151, 7.217, 15.595], [6.612, 7.842, 16.35], [6.303, 0.019, 20.671], [9.116, 2.132, 12.711], [3.744, 10.272, 14.63], [0.942, 8.385, 17.89], [10.53, 7.66, 14.857], [1.251, 6.896, 18.748], [10.607, 5.609, 18.44], [6.227, 1.772, 15.928], [2.525, 3.236, 12.754], [2.252, 9.319, 14.089], [6.417, 3.242, 16.829], [6.8, 0.404, 18.953], [3.007, 3.723, 17.488]]}, "run_times": ["melt and quench of 2 cells with the learned potential PET-MAD, 64 runs (169 atoms): 3,325 to 6,371 s each on 4 vCPUs (AMD EPYC, Intel Xeon).", "r²SCAN relaxation, 128 runs (169 atoms): 109 to 1,990 s each on 16 vCPUs (AMD EPYC, Intel Xeon).", "HSE06 single point, 4 runs (169 atoms): 419 to 728 s each on 16 vCPUs (AMD EPYC, Intel Xeon)."]}